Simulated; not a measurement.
{"material": "amorphous SiO₂/largely crystalline HfO₂ with an oxide layer of 75% Nb and 25% Te", "family": "dipole layers between amorphous silica and largely crystalline hafnia", "design": {"dopant": "Te", "codopant": "Nb", "share": 75}, "added_cations_1e14_per_cm2": {"Nb": 5.44, "Te": 1.81}, "method": "Learned potentials made this structure. NEP89 quenched the two films, and PET-MAD relaxed them, and then, with every mass set to 25 u, melted the middle of the stack at 5000 K, held it at 3200 K for 4.5 ps, cooled it to 1400 K in 9 ps and then to 100 K, and relaxed it. r²SCAN at 500 eV (PAW, Γ point, dipole correction) then relaxed it for up to 12 steps, towards 0.12 eV/Å. Atoms tagged 0 stayed where the potentials put them, and those tagged 2 moved as one body. The undoped stacks' and crystalline oxides' values were calculated beforehand in the DFT code, with the same PAW files. A threshold shift is the vacuum step of a blank, which is the same stack with a layer of HfO₂, less this stack's.", "check_against_measurements": "This method missed its check: for six elements, differences between mean shifts were 0.32 V off, where 0.25 was allowed and predicting no change gives 0.44. That supports a large change's direction, and not its size. The other quantities are unchecked. No measured shift was compared for Nb. No measured shift was compared for Te.", "limits": "There is no silicon channel, gate metal or fixed charge, and the layer was put at the interface by hand. The potentials have no explicit long-range electrostatics. PET-MAD's energies favour large dipoles more than r²SCAN's do, so it probably exaggerates differences between layers. The slab's free faces can set its gap. The melt's height is fixed by an assumed volume for each oxide, which the added thickness mostly repeats.", "note": "This is one small glass. Its step scatters from glass to glass by 0.6 to 1.2 V, depending on the layer, so only the mean of many is a prediction. A state's shares are as the DFT code divides it among the atoms, and another division would give other shares.", "zero_of_the_shifts": "The blank only adds HfO₂ to HfO₂, which should shift nothing, yet its vacuum step lies 0.26 ± 0.05 V from that of the stack with no layer, for an unknown cause. So the zero of these shifts is unsure by about that much, and those from the blank were mostly more negative than the measured ones.", "threshold_shift_of_all_cells_V": {"mean": -0.487, "standard_error": 0.064, "cells": 126, "mean_from_the_stack_with_no_layer": -0.21}, "r2SCAN": {"vacuum_step_hafnia_less_silica_eV": 0.204, "slab_gap_eV": 2.216, "highest_filled_state_shares": {"O": 0.95, "Si": 0.0, "Hf": 0.05, "Nb": 0.0, "Te": 0.0}, "lowest_empty_state_shares": {"O": 0.31, "Si": 0.01, "Hf": 0.01, "Nb": 0.65, "Te": 0.02}, "threshold_shift_V": -1.626, "largest_force_left_eV_per_angstrom": 0.105, "dopants": {"Nb": {"effective_coordination_number": 5.0, "oxygen_bond_angstrom": 1.947, "share_of_its_oxygens_on_Si": 0.15, "share_of_its_oxygens_on_Hf": 0.63}, "Te": {"effective_coordination_number": 2.97, "oxygen_bond_angstrom": 1.879, "share_of_its_oxygens_on_Si": 0.33, "share_of_its_oxygens_on_Hf": 0.33}}, "Si_O_Si_bridges": 44, "oxygens_on_one_Si": 8, "O_O_bonds": 0}, "structure_from_the_learned_potentials": {"cell_angstrom": [10.5, 10.5, 30.0], "elements": "O O Si O O O O O O Si Si O Si Si Si O O O Si O O O Si O O O Si Si O O Si O O O Si O Si O O Si O O O O O Si O Si O Si Si O O Si Si Si O O O O O Si O O O O Si Si O O O O Hf Hf O Hf O O Hf O Hf O O Hf Hf O Hf O Hf O O O O O O Hf O O O O O Hf O Hf O O Hf Hf O O Hf O O O O O O O O O Hf O O O O Hf O O Hf Hf Hf O O Hf O Hf Hf O O O O O Hf O O O O O O O O Nb O Te O Nb O O O Te O O Nb O O O Nb O Nb O Nb", "tags": "100001000111110101000100000111101001000111011101100111001001000100101010111212121111222121222211111122111121212122212122121122121111222222221122111111111111111111111111111", "positions_angstrom": [[5.94, 7.632, 12.105], [2.27, 1.735, 8.438], [4.449, 5.534, 6.24], [8.019, 7.15, 5.247], [8.524, 3.012, 6.472], [0.452, 4.587, 10.556], [5.318, 6.712, 5.499], [0.569, 9.319, 8.687], [6.514, 10.289, 7.738], [2.885, 0.777, 9.606], [9.972, 7.751, 11.707], [5.78, 8.728, 9.777], [0.802, 1.43, 11.883], [3.024, 2.875, 13.54], [6.81, 8.898, 8.555], [10.188, 2.199, 10.983], [5.598, 1.404, 5.874], [8.322, 9.053, 9.165], [6.651, 0.181, 6.139], [6.735, 7.722, 7.445], [9.37, 0.597, 7.891], [4.13, 2.045, 12.69], [8.494, 4.187, 7.584], [1.124, 5.967, 8.363], [9.398, 8.479, 6.938], [2.342, 7.92, 7.216], [1.857, 1.486, 6.85], [9.732, 3.57, 10.233], [4.299, 1.288, 10.198], [2.718, 7.29, 13.319], [6.723, 3.92, 11.266], [7.057, 4.287, 8.285], [6.644, 5.013, 12.443], [2.818, 5.676, 6.146], [5.484, 4.293, 8.629], [7.151, 6.888, 14.35], [4.62, 2.615, 6.372], [8.17, 0.663, 5.703], [8.886, 5.684, 7.168], [5.237, 8.844, 11.294], [0.912, 8.471, 11.949], [4.846, 6.059, 14.008], [1.88, 10.378, 6.618], [3.617, 8.709, 11.356], [1.917, 5.441, 18.603], [0.866, 6.022, 9.942], [4.791, 5.529, 7.835], [2.387, 7.768, 11.828], [9.494, 6.754, 12.898], [1.972, 9.331, 7.851], [1.638, 6.504, 6.896], [8.274, 3.977, 10.805], [1.595, 2.257, 13.014], [6.172, 6.393, 13.138], [9.27, 1.555, 6.568], [6.573, 7.714, 5.825], [8.829, 8.954, 11.722], [0.367, 1.914, 6.291], [4.869, 4.063, 5.64], [6.426, 2.337, 11.59], [4.868, 2.918, 7.974], [9.285, 6.987, 6.286], [3.149, 9.836, 8.843], [5.511, 4.347, 10.239], [9.59, 3.572, 8.612], [6.321, 9.27, 5.353], [5.102, 1.372, 11.607], [9.541, 9.507, 8.194], [1.828, 0.704, 10.86], [3.066, 2.214, 6.052], [10.075, 6.986, 10.293], [0.346, 6.641, 5.894], [8.359, 4.441, 20.746], [5.6, 6.712, 15.855], [10.226, 8.406, 20.87], [3.253, 0.797, 23.216], [6.779, 0.564, 21.076], [8.503, 9.888, 22.737], [4.937, 9.727, 20.504], [6.751, 7.484, 24.75], [4.623, 9.879, 17.296], [7.638, 2.918, 17.647], [7.723, 5.204, 18.992], [6.928, 1.725, 19.344], [10.252, 6.044, 23.227], [3.249, 4.67, 24.7], [8.506, 3.38, 24.323], [9.971, 5.691, 20.801], [5.004, 8.631, 24.321], [5.064, 1.09, 16.416], [1.504, 7.16, 22.934], [5.001, 1.915, 22.93], [5.003, 7.163, 22.932], [3.25, 9.921, 24.684], [2.796, 2.961, 17.75], [10.239, 6.841, 19.178], [2.803, 4.477, 13.268], [10.295, 0.443, 20.999], [2.661, 9.031, 16.787], [3.421, 0.19, 18.797], [10.251, 7.483, 24.75], [3.253, 6.044, 23.227], [6.654, 3.234, 20.747], [8.473, 9.483, 20.613], [6.009, 4.465, 16.32], [8.985, 2.718, 19.95], [6.752, 6.047, 23.224], [5.004, 4.437, 20.644], [10.256, 2.23, 24.743], [8.492, 7.872, 19.187], [8.503, 8.634, 24.322], [2.174, 6.582, 10.728], [8.508, 4.639, 22.744], [1.507, 1.914, 22.925], [1.498, 9.886, 22.736], [3.59, 6.195, 16.133], [6.755, 9.926, 24.693], [3.306, 0.598, 21.115], [5.008, 9.887, 22.738], [10.257, 4.672, 24.701], [1.414, 9.449, 20.61], [3.253, 2.227, 24.75], [0.079, 2.442, 17.582], [0.774, 6.674, 14.781], [4.998, 4.636, 22.744], [5.002, 3.38, 24.325], [5.04, 2.632, 18.826], [6.753, 4.673, 24.695], [6.607, 7.018, 19.296], [3.275, 6.882, 19.457], [4.611, 2.927, 16.721], [3.478, 5.879, 21.103], [8.501, 7.163, 22.932], [10.255, 0.795, 23.217], [6.753, 2.233, 24.746], [1.503, 8.63, 24.321], [6.753, 0.798, 23.218], [3.255, 7.48, 24.753], [10.252, 9.924, 24.692], [8.504, 1.914, 22.93], [0.689, 10.216, 18.632], [4.855, 8.188, 18.806], [1.505, 3.379, 24.323], [1.503, 4.635, 22.742], [3.492, 2.837, 15.063], [6.723, 5.839, 21.097], [9.936, 5.117, 17.867], [3.538, 3.168, 20.912], [9.239, 8.986, 14.552], [1.329, 2.214, 19.839], [8.888, 5.304, 15.535], [3.167, 1.96, 19.578], [4.96, 5.655, 19.01], [0.858, 9.492, 16.833], [8.57, 0.342, 19.024], [9.489, 6.899, 14.823], [6.609, 8.517, 20.735], [3.27, 8.526, 20.791], [1.524, 4.57, 15.766], [8.73, 10.139, 13.193], [10.336, 7.881, 16.956], [5.37, 8.619, 15.965], [2.661, 5.861, 14.575], [10.425, 0.409, 12.86], [5.926, 0.017, 18.781], [1.474, 7.849, 19.213], [1.146, 4.16, 17.491], [7.074, 6.642, 17.21], [10.183, 1.503, 19.176], [5.612, 10.331, 11.921], [7.826, 4.684, 17.154]]}, "structure_after_r2SCAN": {"cell_angstrom": [10.5, 10.5, 30.0], "elements": "O O Si O O O O O O Si Si O Si Si Si O O O Si O O O Si O O O Si Si O O Si O O O Si O Si O O Si O O O O O Si O Si O Si Si O O Si Si Si O O O O O Si O O O O Si Si O O O O Hf Hf O Hf O O Hf O Hf O O Hf Hf O Hf O Hf O O O O O O Hf O O O O O Hf O Hf O O Hf Hf O O Hf O O O O O O O O O Hf O O O O Hf O O Hf Hf Hf O O Hf O Hf Hf O O O O O Hf O O O O O O O O Nb O Te O Nb O O O Te O O Nb O O O Nb O Nb O Nb", "tags": "100001000111110101000100000111101001000111011101100111001001000100101010111212121111222121222211111122111121212122212122121122121111222222221122111111111111111111111111111", "positions_angstrom": [[5.942, 7.602, 12.121], [2.27, 1.735, 8.438], [4.449, 5.534, 6.24], [8.019, 7.15, 5.247], [8.524, 3.012, 6.472], [0.459, 4.605, 10.549], [5.318, 6.712, 5.499], [0.569, 9.319, 8.687], [6.514, 10.289, 7.738], [2.89, 0.772, 9.61], [10.013, 7.757, 11.731], [5.791, 8.679, 9.769], [0.82, 1.422, 11.892], [3.078, 2.827, 13.518], [6.81, 8.898, 8.555], [10.23, 2.213, 10.977], [5.598, 1.404, 5.874], [8.32, 9.058, 9.154], [6.651, 0.181, 6.139], [6.735, 7.722, 7.445], [9.37, 0.597, 7.891], [4.164, 1.964, 12.674], [8.494, 4.187, 7.584], [1.124, 5.967, 8.363], [9.398, 8.479, 6.938], [2.342, 7.92, 7.216], [1.857, 1.486, 6.85], [9.752, 3.575, 10.236], [4.316, 1.276, 10.172], [2.865, 7.235, 13.288], [6.736, 3.907, 11.249], [7.057, 4.287, 8.285], [6.668, 4.987, 12.427], [2.818, 5.676, 6.146], [5.484, 4.293, 8.629], [7.192, 6.826, 14.351], [4.62, 2.615, 6.372], [8.17, 0.663, 5.703], [8.886, 5.684, 7.168], [5.257, 8.809, 11.294], [0.97, 8.447, 11.99], [4.896, 5.975, 14.024], [1.88, 10.378, 6.618], [3.638, 8.717, 11.34], [1.922, 5.301, 18.63], [0.886, 6.041, 9.951], [4.791, 5.529, 7.835], [2.438, 7.746, 11.843], [9.514, 6.757, 12.888], [1.972, 9.331, 7.851], [1.638, 6.504, 6.896], [8.284, 3.963, 10.786], [1.636, 2.221, 13.024], [6.206, 6.359, 13.148], [9.27, 1.555, 6.568], [6.573, 7.714, 5.825], [8.899, 8.982, 11.693], [0.367, 1.914, 6.291], [4.869, 4.063, 5.64], [6.438, 2.323, 11.545], [4.868, 2.918, 7.974], [9.285, 6.987, 6.286], [3.149, 9.836, 8.843], [5.512, 4.349, 10.232], [9.59, 3.572, 8.612], [6.321, 9.27, 5.353], [5.135, 1.337, 11.574], [9.541, 9.507, 8.194], [1.838, 0.695, 10.855], [3.066, 2.214, 6.052], [10.116, 7.022, 10.291], [0.346, 6.641, 5.894], [8.558, 4.234, 20.607], [5.674, 6.612, 15.873], [10.579, 8.215, 20.636], [3.489, 0.541, 23.073], [7.004, 0.304, 20.954], [8.738, 9.633, 22.594], [5.222, 9.415, 20.492], [6.987, 7.228, 24.608], [4.526, 9.728, 17.258], [7.749, 2.684, 17.437], [7.798, 4.893, 18.84], [7.041, 1.514, 19.288], [10.488, 5.789, 23.084], [3.484, 4.415, 24.558], [8.742, 3.124, 24.181], [10.174, 5.476, 20.682], [5.24, 8.376, 24.178], [5.036, 0.939, 16.42], [1.74, 6.905, 22.792], [5.237, 1.66, 22.788], [5.239, 6.907, 22.79], [3.486, 9.665, 24.541], [2.952, 2.911, 17.713], [10.577, 6.658, 19.13], [2.894, 4.418, 13.212], [10.48, 0.22, 20.788], [2.644, 8.975, 16.44], [3.1, -0.064, 18.651], [10.487, 7.227, 24.607], [3.489, 5.788, 23.084], [6.85, 2.994, 20.677], [8.776, 9.222, 20.469], [6.12, 4.331, 16.206], [9.121, 2.51, 19.755], [6.988, 5.791, 23.082], [5.175, 4.173, 20.498], [10.492, 1.974, 24.601], [8.748, 7.581, 19.073], [8.739, 8.379, 24.179], [2.21, 6.581, 10.714], [8.744, 4.383, 22.602], [1.743, 1.659, 22.782], [1.734, 9.631, 22.594], [3.653, 6.107, 16.157], [6.991, 9.671, 24.55], [3.551, 0.339, 20.942], [5.244, 9.632, 22.595], [10.493, 4.417, 24.559], [1.794, 9.343, 20.33], [3.488, 1.971, 24.608], [0.245, 2.267, 17.455], [0.888, 6.501, 14.607], [5.234, 4.381, 22.602], [5.238, 3.124, 24.183], [5.185, 2.541, 18.763], [6.989, 4.418, 24.552], [6.833, 6.78, 19.16], [3.479, 6.652, 19.33], [4.729, 2.82, 16.671], [3.695, 5.622, 20.957], [8.737, 6.908, 22.79], [10.49, 0.54, 23.075], [6.988, 1.977, 24.604], [1.739, 8.375, 24.179], [6.988, 0.542, 23.076], [3.491, 7.225, 24.61], [10.488, 9.669, 24.55], [8.74, 1.659, 22.788], [0.594, 9.964, 18.326], [5.048, 7.992, 18.697], [1.741, 3.124, 24.18], [1.739, 4.38, 22.599], [3.59, 2.785, 15.025], [6.935, 5.595, 20.947], [10.043, 4.96, 17.764], [3.68, 2.909, 20.837], [9.31, 8.959, 14.497], [1.466, 1.965, 19.696], [9.017, 5.152, 15.408], [3.304, 1.76, 19.46], [5.133, 5.44, 18.857], [0.855, 9.428, 16.514], [8.63, 0.121, 18.894], [9.615, 6.808, 14.846], [6.895, 8.271, 20.594], [3.492, 8.267, 20.698], [1.633, 4.453, 15.724], [8.752, 10.118, 13.19], [10.377, 7.765, 16.617], [5.393, 8.508, 15.976], [2.772, 5.786, 14.549], [10.429, 0.41, 12.845], [5.763, -0.042, 18.799], [1.788, 7.768, 18.928], [1.228, 4.0, 17.422], [7.246, 6.471, 17.106], [10.292, 1.252, 19.018], [5.66, 10.304, 11.873], [7.947, 4.465, 17.007]]}, "run_times": ["melt and quench of 2 cells with the learned potential PET-MAD, 64 runs (171 atoms): 3,088 to 7,959 s each on 4 vCPUs (AMD EPYC, Intel Xeon).", "r²SCAN relaxation, 128 runs (171 atoms): 127 to 1,144 s each on 16 vCPUs (AMD EPYC, Intel Xeon).", "HSE06 single point, 4 runs (171 atoms): 452 to 833 s each on 16 vCPUs (AMD EPYC, Intel Xeon)."]}